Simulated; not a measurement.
{"formula": "Sc5Sn3P", "space_group": "P6_3/mcm", "property": "relaxed structure and formation energy", "method": {"name": "r²SCAN", "program": "dft", "known_error": "On alloys and other crystals with few anions or none in our tests, it missed measured formation enthalpies by 0.05 eV per atom and volumes by 1.5% on average. Its competing phases and elements may have used any of our builds. Put on one zero, their energies agreed within 0.13 meV per atom in nine of ten, but about one magnetic run in fifty ended in another state."}, "notes": ["A learned potential took the relaxation's first steps, and DFT finished it. No distortion of lower symmetry was looked for, except any that an order of spins or orbitals brings, so the crystal may be unstable against one.", "The values with spin–orbit coupling rest on a further run, with no atom moved and the spins started along c. All the others leave it out.", "The hull is built from a list of measured and predicted phases of these elements, in the same method. Most of those were relaxed by a learned potential and then loosely by DFT, which in a few left the potential's cell as it was.", "In our tests the cohesive energies of 22 transition metals missed by 0.4 eV per atom on average, and a compound carries its elements' errors in proportion.", "The states at the Fermi level are averaged over about 0.1 eV.", "A label such as Sc1 counts that element's sites, in the structure's order.", "Our list of phases has no other structure of this formula, so none was compared.", "r²SCAN puts grey tin, the reference for Sn, about 0.1 eV per atom too far below white tin, the metal (against the real difference in Mehl et al., arXiv:2010.07168). So a metal's formation energy can be about 0.1 eV too high for each Sn atom, as our fit to measured intermetallics also finds, with a wide scatter. That changes its energy above the hull only where elemental Sn is a competing phase."], "caution": "Some of these results are doubtful; see the notes after them.", "structure": {"cell": {"a": 8.566, "c": 6.225}, "sites": [["Sc", "4d", "1/3", "2/3", 0], ["Sc", "6g", 0.24, 0, 0.25], ["Sn", "6g", 0.5995, 0, 0.25], ["P", "2b", 0, 0, 0]], "relaxed_in": "r²SCAN", "before_relaxation": {"source": "a guess, made by putting other elements into another crystal's structure, and relaxing or resizing it with learned potentials", "space_group": "P6_3/mcm", "cell": {"a": 8.538, "c": 6.265}, "sites": [["Sc", "4d", "1/3", "2/3", 0], ["Sc", "6g", 0.24, 0, 0.25], ["Sn", "6g", 0.5965, 0, 0.25], ["P", "2b", 0, 0, 0]]}}, "values": {"formation_energy_eV_per_atom": -0.978, "energy_above_hull_meV_per_atom": 0, "cohesive_energy_eV_per_atom": 4.68, "band_gap_eV": 0.0, "states_at_fermi_level_per_eV_per_atom": 0.37, "unenhanced_sommerfeld_coefficient_mJ_per_K2_per_mol_of_atoms": 0.88, "density_g_per_cm3": 5.14, "volume_Å3_per_atom": 21.98, "magnetic_order": "antiferromagnetic", "kind_of_order_is_decided_in_this_method": false, "net_moment_μB_per_formula_unit": 0.0, "formation_energy_with_spin_orbit_eV_per_atom": -0.979, "band_gap_with_spin_orbit_eV": 0.0, "states_at_fermi_level_with_spin_orbit_per_eV_per_atom": 0.37, "dimensions_of_bonding": 3, "is_polar": false, "nearest_neighbours_Å": {"Sc–P": 2.58, "Sc–Sn": 2.99}, "neighbours": {"Sc1": "6 Sn at 3.04 Å and 8 Sc (2 at 3.11 and 6 at 3.67 Å)", "Sc2": "2 P at 2.58 Å (74° apart), 5 Sn (2 at 2.99, 1 at 3.08 and 2 at 3.40 Å) and 10 Sc (2 at 3.56, 4 at 3.67 and 4 at 3.73 Å)", "Sn": "9 Sc at 2.99 to 3.40 Å and 2 Sn at 3.55 Å", "P": "6 Sc at 2.58 Å [PSc₆ octahedron]"}, "lowest_mixture_of_other_formulas": [{"formula": "Sc6Sn5", "space_group": "Ibam", "share_of_atoms": 0.524, "formation_energy_eV_per_atom": -0.729, "structure_is_from": "the Materials Project"}, {"formula": "Sc5Sn3", "space_group": "P6_3/mcm", "share_of_atoms": 0.254, "formation_energy_eV_per_atom": -0.753, "structure_is_from": "the Materials Project"}, {"formula": "ScP", "space_group": "Fm-3m", "share_of_atoms": 0.222, "formation_energy_eV_per_atom": -1.693, "structure_is_from": "the Materials Project"}], "energy_above_that_mixture_meV_per_atom": -29}, "notes_on_the_results": {"notes": ["The formation energy is relative to hcp Sc (ferromagnetic in r²SCAN, unlike the real metal; the moments lower that metal by about 40 meV per Sc atom), grey Sn and black P (measured enthalpies usually start from red P or else from white P, which lies higher).", "The relaxed crystal is itself among the listed phases, one built by analogy with a form of Zr₅Sn₃P.", "The magnetic order is undecided, since the lowest states are too close to rank with confidence. Only some starts reach its moments, and DFT often gives such a metal moments that the real one lacks, so this one's may not be real."]}, "run_times": {"relaxation_and_ground_state": ["The learned potential PET-MAD, first guess at the structure, which DFT may not use (18 atoms): 12 s on 4 vCPUs (AMD EPYC).", "r²SCAN single point, 7 runs (18 atoms): from 13 s (96 k-points, light settings) to 46 s (96 k-points, spin-polarised, light settings) on 4 vCPUs (AMD EPYC), summing to 3.7 min.", "r²SCAN single point, 12 runs: from 8 s (18 atoms, 288 k-points) to 2.1 min (36 atoms, 48 k-points, spin-polarised, light settings) on 16 vCPUs (AMD EPYC), summing to 8.0 min.", "r²SCAN relaxation, 2 runs (18 atoms, 150 k-points, 6 steps): 14 s and 62 s (spin-polarised) on 16 vCPUs (AMD EPYC).", "r²SCAN single point with band energies (18 atoms, 288 k-points, bands at 78 k-points, spin-polarised): 87 s on 16 vCPUs (AMD EPYC).", "r²SCAN single point with density of states (18 atoms, 80 k-points, 640-point k-mesh for the density of states, spin-polarised): 44 s on 16 vCPUs (AMD EPYC).", "r²SCAN+SOC single point with density of states (18 atoms, 80 k-points, 640-point k-mesh for the density of states): 79 s on 16 vCPUs (AMD EPYC).", "Together these used 3.7 vCPU-hours."]}}